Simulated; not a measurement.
{"formula": "InGa2As3", "space_group": "Cc", "property": "self-trapping of a carrier as a small polaron", "of": {"carrier": "electron"}, "method": {"name": "r²SCAN+rVV10 supercell at one k-point, searched from several distortions in PBEsol, with the carrier's self-interaction avoided by taking its energy from an orbital of the distorted, neutral cell and its forces from a run with a twentieth of it", "program": "VASP 6.6.1, with our DFT code for the permittivities", "known_error": "In 34 cases in oxides and halides, of which only three were free holes, it agreed with measurement on whether a carrier traps itself."}, "notes": ["A starting distortion around a single atom was calculated for Ga and In, and for no other element.", "Only a few of the crystal's bonds and sites were distorted, so a trap elsewhere isn't ruled out."], "caution": "The crystal's structure or ground state is in some doubt; see the notes after the results.", "values": {"trapping_energy_eV": 0.0}, "structure": {"cell": {"a": 7.085, "b": 12.295, "c": 7.073, "beta": 109.27}, "sites": [["In", "4a", 0, 0.086, 0], ["Ga", "4a", 0.0003, 0.417, -0.0001], ["Ga", "4a", 0.4992, 0.246, -0.0006], ["As", "4a", 0.364, 0.4071, 0.1102], ["As", "4a", 0.3675, 0.2399, 0.6302], ["As", "4a", 0.3918, 0.0817, 0.1321]], "relaxed_in": "r²SCAN+rVV10", "starting_structure": "a calculated one from the Alexandria database"}, "ground_state": {"method": "r²SCAN+rVV10", "program": "our DFT code", "energy_above_hull_meV_per_atom": 11, "magnetic_order": "none"}, "notes_on_the_results": {"notes": ["The supercell has 48 atoms, and its images lie 10.8 Å apart. In that cell, at one mean-value k-point, away from Γ, VASP relaxed four starting distortions with PBEsol, in which none bound the electron, and then the likeliest of them with r²SCAN+rVV10. In r²SCAN+rVV10, at that k-point, the undistorted cell's lowest empty orbital is 48% on As, 46% on Ga and 6% on In, counting only what lies within spheres about the atoms, which would miss much of it if it is s-like.", "No self-trapped electron was found. From the likeliest starting structure it spread too far to count as localised in both functionals, even when the forces that it exerts on the atoms were artificially increased. So the trapping energy is given as 0. A large polaron, wider than the cell, isn't ruled out.", "The remaining notes are on the crystal's structure and ground state.", "At its size, the gap in r²SCAN+rVV10 is typically 20 to 40% too narrow, by our tests, and can be under half the real one."]}, "run_times": {"this_property": ["Our DFT code, r²SCAN single point, 2 runs (12 atoms): 11 s (36 k-points) and 29 s (135 k-points) on 4 vCPUs (AMD EPYC).", "Our DFT code, r²SCAN single point with band energies (12 atoms, 100 k-points, bands at 150 k-points): 32 s on 16 vCPUs (AMD EPYC).", "Our DFT code, r²SCAN single point with band energies (12 atoms, 100 k-points, bands at 5 k-points): 25 s on 4 vCPUs (AMD EPYC).", "Our DFT code, r²SCAN DFPT Γ-point phonons, permittivity and Born charges with their ground state (12 atoms, 135 k-points, further k-points of its own for the field's response): 3.8 min on 16 vCPUs (AMD EPYC)."]}}